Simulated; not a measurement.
{"material": "amorphous SiO₂/largely crystalline HfO₂ with an oxide layer of 50% C and 50% Y", "family": "dipole layers between amorphous silica and largely crystalline hafnia", "design": {"dopant": "Y", "codopant": "C", "share": 50}, "added_cations_1e14_per_cm2": {"C": 3.63, "Y": 3.63}, "method": "Learned potentials made this structure. NEP89 quenched the two films, and PET-MAD relaxed them, and then, with every mass set to 25 u, melted the middle of the stack at 5000 K, held it at 3200 K for 4.5 ps, cooled it to 1400 K in 9 ps and then to 100 K, and relaxed it. r²SCAN at 500 eV (PAW, Γ point, dipole correction) then relaxed it for up to 12 steps, towards 0.12 eV/Å. Atoms tagged 0 stayed where the potentials put them, and those tagged 2 moved as one body. The undoped stacks' and crystalline oxides' values were calculated beforehand in the DFT code, with the same PAW files. A threshold shift is the vacuum step of a blank, which is the same stack with a layer of HfO₂, less this stack's. In trials with C alone, no chain of bonds joined the silica to the hafnia in 12 of 16 cells. The shift of such a cell is that of two separate faces with the oxide between them, and not of a bonded gate stack. About half of the carbon was free CO₂.", "check_against_measurements": "This method missed its check: for six elements, differences between mean shifts were 0.32 V off, where 0.25 was allowed and predicting no change gives 0.44. That supports a large change's direction, and not its size. The other quantities are unchecked. No measured shift was compared for C. Measured with Y alone, in other stacks: −0.14 V for 0.1 nm of its oxide, and −0.22 V for 0.7 nm (Zheng et al., IEEE Transactions on Electron Devices, 2022).", "limits": "There is no silicon channel, gate metal or fixed charge, and the layer was put at the interface by hand. The potentials have no explicit long-range electrostatics. PET-MAD's energies favour large dipoles more than r²SCAN's do, so it probably exaggerates differences between layers. The slab's free faces can set its gap. The melt's height is fixed by an assumed volume for each oxide, which the added thickness mostly repeats.", "note": "This is one small glass. Its step scatters from glass to glass by 0.6 to 1.2 V, depending on the layer, so only the mean of many is a prediction. A state's shares are as the DFT code divides it among the atoms, and another division would give other shares.", "zero_of_the_shifts": "The blank only adds HfO₂ to HfO₂, which should shift nothing, yet its vacuum step lies 0.26 ± 0.05 V from that of the stack with no layer, for an unknown cause. So the zero of these shifts is unsure by about that much, and those from the blank were mostly more negative than the measured ones.", "threshold_shift_of_all_cells_V": {"mean": -0.481, "standard_error": 0.088, "cells": 124, "mean_from_the_stack_with_no_layer": -0.215}, "r2SCAN": {"vacuum_step_hafnia_less_silica_eV": -0.756, "slab_gap_eV": 4.423, "highest_filled_state_shares": {"O": 0.95, "Si": 0.0, "Hf": 0.04, "Y": 0.01, "C": 0.0}, "lowest_empty_state_shares": {"O": 0.45, "Si": 0.0, "Hf": 0.52, "Y": 0.03, "C": 0.0}, "threshold_shift_V": 0.302, "largest_force_left_eV_per_angstrom": 0.268, "dopants": {"C": {"effective_coordination_number": 2.46, "oxygen_bond_angstrom": 1.22, "share_of_its_oxygens_on_Si": 0.0, "share_of_its_oxygens_on_Hf": 0.5}, "Y": {"effective_coordination_number": 5.81, "oxygen_bond_angstrom": 2.27, "share_of_its_oxygens_on_Si": 0.12, "share_of_its_oxygens_on_Hf": 0.83}}, "Si_O_Si_bridges": 46, "oxygens_on_one_Si": 5, "O_O_bonds": 0}, "structure_from_the_learned_potentials": {"cell_angstrom": [10.5, 10.5, 30.0], "elements": "O O Si Si Si O O O Si O O Si O O Si O Si O Si Si O O O O O Si O Si O O O O Si O Si Si O O Si O O O O Si O O O O O O Si O O Si O O O O O O Si O Si O Si Si O O O Si Si O O O O O O O Hf O O Hf O Hf O Hf Hf O Hf O Hf Hf O O Hf O O O Hf O O O O O O Hf O O Hf O O Hf O O Hf O Hf O Hf O Hf Hf Hf O Hf O Hf O O O Hf O O O O O O O O O Hf O O Hf O O Y C C O C O O O Y O O O Y C O O O O O Y", "tags": "1110001110011001101110100001111000000010001001111010111100111110101110002211112111212211122112112221222112211121111121111221221112121211221111121111111111111111111111", "positions_angstrom": [[5.187, 9.622, 10.816], [9.577, 0.828, 10.588], [0.929, 6.476, 11.0], [5.177, 0.056, 6.898], [10.236, 8.836, 7.284], [8.065, 0.122, 8.597], [1.791, 0.439, 15.493], [1.99, 10.243, 10.454], [7.221, 0.686, 13.876], [1.141, 4.42, 7.677], [4.697, 5.555, 5.717], [1.497, 3.345, 11.686], [9.938, 6.611, 19.222], [2.021, 5.082, 5.312], [1.091, 3.98, 6.111], [1.898, 7.688, 11.522], [4.965, 9.396, 12.395], [6.965, 6.523, 6.86], [9.07, 10.038, 9.723], [4.875, 4.915, 9.545], [1.128, 6.391, 9.392], [5.476, 10.496, 8.461], [8.138, 6.801, 9.263], [4.266, 1.364, 6.499], [8.49, 2.088, 6.868], [3.159, 6.142, 5.843], [2.283, 10.496, 5.527], [5.279, 0.466, 9.95], [1.217, 4.951, 11.527], [1.647, 2.474, 10.295], [5.144, 6.305, 10.355], [9.384, 10.019, 6.488], [2.674, 8.983, 6.041], [4.204, 9.258, 6.618], [2.622, 1.268, 6.511], [8.585, 3.684, 6.524], [8.774, 4.814, 7.705], [2.877, 6.382, 7.43], [2.385, 1.14, 9.703], [6.706, 0.15, 6.291], [2.934, 7.616, 5.159], [1.292, 8.655, 6.872], [0.742, 9.708, 12.731], [8.154, 0.487, 7.019], [1.854, 2.555, 5.932], [8.389, 8.959, 10.733], [3.256, 4.734, 9.37], [7.093, 1.567, 15.28], [5.595, 3.771, 10.429], [9.471, 7.399, 7.091], [6.571, 2.778, 11.215], [7.084, 4.106, 5.933], [7.34, 6.671, 11.748], [9.235, 1.99, 11.668], [6.517, 1.335, 10.487], [5.252, 7.842, 12.662], [10.009, 3.853, 5.678], [5.543, 4.683, 8.081], [3.376, 9.659, 12.669], [9.89, 6.847, 11.305], [8.438, 7.316, 10.767], [8.182, 3.115, 11.156], [1.988, 9.318, 11.823], [2.164, 1.002, 8.071], [5.721, 6.48, 11.903], [2.068, 5.464, 8.493], [0.107, 2.625, 12.299], [3.954, 1.385, 10.029], [6.072, 2.588, 12.741], [8.352, 6.4, 7.723], [6.032, 5.204, 6.607], [10.206, 9.215, 8.864], [9.342, 3.34, 23.196], [1.836, 10.2, 22.578], [3.938, 4.924, 15.241], [7.491, 6.71, 19.429], [8.178, 8.662, 17.627], [7.222, 1.033, 17.87], [3.279, 8.6, 23.026], [2.02, 7.088, 18.937], [7.554, 4.402, 21.096], [8.765, 8.324, 19.415], [9.921, 8.684, 24.841], [5.668, 3.639, 21.612], [1.867, 1.605, 24.503], [3.048, 1.564, 22.84], [3.919, 0.401, 16.01], [4.895, 5.589, 21.86], [4.502, 3.541, 13.603], [4.096, 3.382, 22.992], [8.654, 1.421, 22.992], [0.607, 0.052, 20.836], [10.012, 1.749, 21.298], [6.778, 4.756, 23.737], [5.9, 10.411, 21.835], [1.817, 4.438, 17.319], [9.733, 7.034, 22.955], [7.18, 7.747, 24.768], [5.904, 6.62, 23.816], [2.208, 3.04, 18.968], [9.847, 10.175, 22.701], [1.472, 3.556, 22.703], [1.948, 8.652, 24.656], [7.2, 1.705, 21.519], [4.678, 10.077, 20.01], [0.593, 6.926, 24.416], [1.69, 6.816, 22.718], [4.708, 3.512, 19.864], [3.304, 8.674, 19.072], [0.007, 8.628, 20.664], [1.86, 5.031, 24.726], [3.796, 1.507, 19.638], [2.17, 1.788, 21.042], [0.492, 4.744, 14.628], [7.576, 10.096, 16.475], [9.958, 3.436, 19.258], [8.687, 5.244, 22.957], [4.613, 7.174, 18.938], [0.842, 3.475, 20.728], [4.327, 2.048, 15.015], [0.977, 6.836, 20.638], [2.99, 5.177, 23.017], [0.479, 3.388, 24.397], [2.245, 5.067, 20.799], [8.35, 8.543, 23.363], [9.863, 1.423, 24.684], [0.995, 0.255, 17.37], [10.097, 5.112, 21.232], [9.917, 0.118, 19.114], [7.346, 10.337, 23.36], [6.269, 2.615, 16.989], [9.883, 5.214, 24.737], [7.39, 9.194, 20.774], [5.364, 8.392, 22.579], [7.415, 6.897, 22.366], [2.866, 8.25, 21.074], [3.909, 6.767, 24.078], [4.275, 0.024, 23.264], [9.782, 0.065, 16.421], [4.471, 1.586, 17.677], [8.615, 5.018, 19.476], [4.77, 1.621, 21.434], [5.586, 9.88, 16.11], [0.655, 10.273, 24.29], [3.003, 7.742, 14.945], [2.82, 9.569, 17.289], [10.357, 0.213, 14.293], [1.875, 7.886, 15.127], [4.899, 4.578, 15.957], [8.532, 1.283, 12.991], [10.237, 4.795, 15.504], [2.05, 0.086, 19.325], [9.454, 4.835, 16.36], [5.232, 5.233, 12.769], [5.9, 7.3, 20.677], [1.076, 2.327, 17.195], [5.991, 4.108, 15.405], [7.462, 3.608, 18.3], [8.466, 1.804, 19.491], [1.676, 3.29, 17.762], [5.909, 10.464, 13.208], [2.787, 3.182, 12.64], [0.735, 8.04, 15.32], [4.869, 4.435, 17.244], [8.11, 9.919, 14.488], [3.449, 5.268, 18.86]]}, "structure_after_r2SCAN": {"cell_angstrom": [10.5, 10.5, 30.0], "elements": "O O Si Si Si O O O Si O O Si O O Si O Si O Si Si O O O O O Si O Si O O O O Si O Si Si O O Si O O O O Si O O O O O O Si O O Si O O O O O O Si O Si O Si Si O O O Si Si O O O O O O O Hf O O Hf O Hf O Hf Hf O Hf O Hf Hf O O Hf O O O Hf O O O O O O Hf O O Hf O O Hf O O Hf O Hf O Hf O Hf Hf Hf O Hf O Hf O O O Hf O O O O O O O O O Hf O O Hf O O Y C C O C O O O Y O O O Y C O O O O O Y", "tags": "1110001110011001101110100001111000000010001001111010111100111110101110002211112111212211122112112221222112211121111121111221221112121211221111121111111111111111111111", "positions_angstrom": [[4.937, 9.486, 10.744], [9.525, 0.812, 10.601], [0.839, 6.443, 10.95], [5.177, 0.056, 6.898], [10.236, 8.836, 7.284], [8.065, 0.122, 8.597], [1.188, 0.348, 15.319], [1.886, 10.224, 10.423], [6.813, 0.869, 13.669], [1.141, 4.42, 7.677], [4.697, 5.555, 5.717], [1.379, 3.325, 11.628], [9.11, 6.455, 19.038], [2.021, 5.082, 5.312], [1.091, 3.98, 6.111], [1.801, 7.648, 11.466], [4.72, 9.323, 12.344], [6.965, 6.523, 6.86], [9.054, 10.022, 9.721], [4.846, 4.855, 9.538], [1.076, 6.374, 9.353], [5.476, 10.496, 8.461], [8.082, 6.785, 9.258], [4.266, 1.364, 6.499], [8.49, 2.088, 6.868], [3.159, 6.142, 5.843], [2.283, 10.496, 5.527], [5.164, 0.366, 9.959], [1.148, 4.935, 11.487], [1.56, 2.454, 10.248], [5.123, 6.228, 10.357], [9.384, 10.019, 6.488], [2.674, 8.983, 6.041], [4.204, 9.258, 6.618], [2.622, 1.268, 6.511], [8.585, 3.684, 6.524], [8.774, 4.814, 7.705], [2.877, 6.382, 7.43], [2.315, 1.119, 9.698], [6.706, 0.15, 6.291], [2.934, 7.616, 5.159], [1.292, 8.655, 6.872], [0.491, 9.616, 12.577], [8.154, 0.487, 7.019], [1.854, 2.555, 5.932], [8.348, 8.943, 10.714], [3.229, 4.707, 9.366], [6.67, 1.543, 15.183], [5.48, 3.656, 10.441], [9.471, 7.399, 7.091], [6.483, 2.67, 11.195], [7.084, 4.106, 5.933], [7.258, 6.702, 11.769], [9.135, 1.983, 11.654], [6.412, 1.193, 10.556], [5.084, 7.783, 12.648], [10.009, 3.853, 5.678], [5.543, 4.683, 8.081], [3.139, 9.568, 12.685], [9.804, 6.797, 11.284], [8.361, 7.302, 10.76], [8.061, 3.07, 11.09], [1.8, 9.27, 11.764], [2.164, 1.002, 8.071], [5.646, 6.443, 11.911], [2.068, 5.464, 8.493], [-0.02, 2.678, 12.235], [3.88, 1.337, 10.054], [6.058, 2.451, 12.786], [8.352, 6.4, 7.723], [6.032, 5.204, 6.607], [10.206, 9.215, 8.864], [8.476, 3.133, 23.0], [0.97, 9.994, 22.381], [3.445, 4.846, 15.012], [6.671, 6.546, 19.224], [7.378, 8.464, 17.387], [6.472, 0.807, 17.661], [2.412, 8.394, 22.83], [1.182, 6.906, 18.716], [6.686, 4.229, 20.885], [7.943, 8.179, 19.205], [9.054, 8.478, 24.644], [4.816, 3.433, 21.434], [1.0, 1.399, 24.306], [2.181, 1.358, 22.643], [3.281, 0.262, 15.806], [4.035, 5.389, 21.682], [4.346, 3.5, 13.555], [3.23, 3.176, 22.796], [7.787, 1.215, 22.795], [-0.263, -0.155, 20.639], [9.167, 1.558, 21.122], [5.911, 4.55, 23.54], [5.038, 10.194, 21.648], [0.936, 4.267, 17.114], [8.867, 6.828, 22.759], [6.313, 7.541, 24.571], [5.038, 6.414, 23.619], [1.363, 2.829, 18.728], [8.981, 9.969, 22.505], [0.605, 3.35, 22.506], [1.081, 8.446, 24.46], [6.335, 1.53, 21.339], [3.836, 9.876, 19.814], [-0.273, 6.72, 24.22], [0.824, 6.61, 22.521], [3.823, 3.312, 19.699], [2.494, 8.454, 18.874], [-0.834, 8.422, 20.516], [0.993, 4.825, 24.529], [2.966, 1.316, 19.454], [1.318, 1.576, 20.825], [-0.982, 5.019, 14.787], [6.922, 9.944, 16.227], [9.117, 3.239, 19.063], [7.82, 5.038, 22.761], [3.782, 6.95, 18.746], [-0.017, 3.277, 20.531], [4.024, 1.998, 14.996], [0.129, 6.643, 20.434], [2.124, 4.97, 22.82], [-0.388, 3.182, 24.2], [1.382, 4.866, 20.575], [7.483, 8.337, 23.166], [8.996, 1.217, 24.488], [0.345, 0.083, 17.162], [9.238, 4.914, 21.029], [9.006, -0.12, 18.991], [6.48, 10.131, 23.164], [5.523, 2.379, 16.786], [9.017, 5.008, 24.541], [6.536, 8.998, 20.584], [4.497, 8.185, 22.382], [6.551, 6.698, 22.179], [2.02, 8.042, 20.874], [3.042, 6.561, 23.881], [3.408, -0.182, 23.068], [9.191, -0.312, 16.266], [3.706, 1.357, 17.514], [7.772, 4.852, 19.258], [3.914, 1.412, 21.25], [4.938, 9.75, 15.805], [-0.212, 10.067, 24.094], [2.138, 7.301, 14.636], [2.182, 9.393, 17.063], [9.792, -0.181, 14.133], [1.042, 7.615, 14.786], [4.308, 4.505, 15.861], [8.364, 1.28, 12.944], [8.922, 5.056, 15.778], [1.202, -0.153, 19.106], [8.288, 5.097, 16.756], [5.201, 5.147, 12.749], [5.076, 7.076, 20.488], [0.182, 2.156, 16.97], [5.495, 4.131, 15.422], [6.606, 3.377, 18.178], [7.61, 1.623, 19.337], [0.801, 3.107, 17.54], [5.526, 10.539, 13.031], [2.685, 3.143, 12.558], [-0.075, 7.938, 14.947], [4.084, 4.259, 17.093], [7.556, 9.94, 14.259], [2.594, 5.065, 18.656]]}, "run_times": ["melt and quench of 2 cells with the learned potential PET-MAD, 64 runs (166 atoms): 2,106 to 6,745 s each on 4 vCPUs (AMD EPYC, Intel Xeon).", "r²SCAN relaxation, 125 runs (166 atoms): 161 to 999 s each on 16 vCPUs (AMD EPYC, Intel Xeon).", "HSE06 single point, 4 runs (166 atoms): 435 to 1,223 s each on 16 vCPUs (AMD EPYC, Intel Xeon)."]}